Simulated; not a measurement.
{"formula": "SnIrTe", "space_group": "P2_1", "property": "spin–orbit splittings at the band edges", "method": {"name": "r²SCAN with spin–orbit coupling", "program": "dft", "known_error": "In our tests on 11 semiconductors with no atom heavier than tellurium, r²SCAN's split-off energies were typically 5% under the measured ones (in Carrier and Wei, arXiv:cond-mat/0403409), while its gaps are usually too narrow, and its spin splittings have had only one test against measurement (Sakano et al., arXiv:1205.3005)."}, "notes": ["The bands, and so the gap, were made self-consistent with spin–orbit coupling, with no atom moved.", "Coordinates of k are in the reciprocal axes of the conventional cell.", "The remaining notes are on the crystal's structure and ground state.", "With spin–orbit coupling a gap in r²SCAN is usually too narrow, so it needn't be nearer the real one than the gap without."], "caution": "The crystal's structure or ground state is in some doubt; see the notes after the results.", "values": {"r²SCAN_gap_without_the_coupling_eV": 0.64, "r²SCAN_gap_with_the_coupling_eV": 0.48, "valence_top_at": "near k = (0.34, 0, −0.36)", "conduction_bottom_at": "near k = (0.03, 0, −0.35)", "valence_spin_splitting_meV": 240, "conduction_spin_splitting_meV": 220, "conduction_spin_splitting_coefficient_α_eV_Å": 1.1}, "structure": {"cell": {"a": 6.708, "b": 6.606, "c": 6.804, "beta": 115.21}, "sites": [["Sn", "2a", 0.1429, 0, 0.1324], ["Sn", "2a", 0.352, 0.4944, 0.4219], ["Ir", "2a", 0.2652, 0.1446, 0.5452], ["Ir", "2a", 0.2793, 0.6477, 0.0387], ["Te", "2a", 0.1496, 0.7702, 0.6282], ["Te", "2a", 0.3414, 0.2757, 0.9317]], "relaxed_in": "r²SCAN", "starting_structure": "a calculated one from the Alexandria database"}, "ground_state": {"method": "r²SCAN", "program": "dft", "energy_above_hull_meV_per_atom": 17, "magnetic_order": "none"}, "notes_on_the_results": {"notes": ["Without the coupling, neither edge is a threefold level that lies clear of the other bands, so no split-off energy is given.", "Spins at the valence edge: the band's two branches lie 240 meV apart. The edge lies 0.167 Å⁻¹ from the zone-boundary point k = (0.5, 0, −0.5), where time reversal makes them meet, and 419 meV higher than the band there. That is more than the splitting, so the edge has been moved by something else, and no linear coefficient describes it. Close to that point the band's branches part by 2αk, with α of 2.95 eV Å roughly along [3 0 −2] and next to nothing across it, which doesn't count as the edge's.", "Spins at the conduction edge: the band's two branches lie 220 meV apart. The edge lies 0.170 Å⁻¹ from the zone-boundary point k = (0, 0, 0.5), where time reversal makes them meet, and 63 meV lower than the band there. Near that point they part by 2αk, with a linear coefficient α of 1.10 eV Å roughly along [0 0 1] and next to nothing across it. The spins keep mostly to one axis, roughly along [1 0 0]. Their component along it makes up 100% of their squared length, with each direction of k weighted by its splitting squared. Rashba's pattern makes up 51% of the spins' squared length, with the same weights.", "The remaining notes are on the crystal's structure and ground state.", "Another structure of this formula, one from Alexandria in space group P2_1/c, lies 15 meV per atom below the crystal.", "Without spin–orbit coupling, a narrow gap in r²SCAN of a compound of Sb, Te, Hg or Tl can be too wide as well as too narrow."]}, "run_times": {"this_property": ["r²SCAN+SOC single point with band energies (12 atoms, 56 k-points, with a search for the band edges over many further k-points): 92 s on 16 vCPUs (AMD EPYC)."]}}